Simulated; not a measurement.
{"formula": "In2CrSe4", "space_group": "Imma", "property": "magnetic ground state among collinear orders", "method": {"name": "r²SCAN+rVV10", "program": "dft", "known_error": "On metals of V to Ni other than oxides and halides in our tests, it told rightly whether a magnet has a net moment or is an antiferromagnet in 82 of 96, made strong magnets' net moments 14% too large on average, and gave moments to 13 of 22 that have no magnetic order. Its competing phases and elements may have used any of our builds. Put on one zero, their energies agreed within 0.13 meV per atom in nine of ten, but about one magnetic run in fifty ended in another state."}, "notes": ["The moments are spins alone, and a site's is that within a sphere whose radius is about 0.4 of its atom's shortest bond.", "A label such as In2 counts that element's sites, in the structure's order.", "The polarisation is averaged over about 0.1 eV.", "Moments that are too large can reverse the polarisation's sign, as they do in iron.", "In our tests, without rVV10, r²SCAN made most magnetic metals' net moments too large, a few by over half. A weak moment can be several times too large, and even a large one may not be real.", "Without a U, r²SCAN+rVV10 can turn an insulating sulfide or selenide with moments into a metal, as r²SCAN did GaV₄S₈ in our tests, though most such metals had no gap in HSE06 either."], "caution": "Some of these results are doubtful; see the notes after them.", "values": {"magnetic_order": "ferromagnetic", "kind_of_order_is_decided_in_this_method": true, "net_moment_μB_per_formula_unit": 3.73, "magnetisation_T": 0.25, "site_moments_μB": {"In2": 0.05, "Cr": 3.36, "Se1": -0.05}, "spin_polarisation_at_fermi_level_percent": 42, "list_of_orders": [{"order": "parallel spins", "energy_meV_per_magnetic_atom": 0}, {"order": "spins opposed in none of the Cr–Cr pairs at 3.95 Å and half at 6.81 Å", "energy_meV_per_magnetic_atom": 20}, {"order": "spins opposed in none of the Cr–Cr pairs at 3.95 Å and 3/4 at 6.81 Å", "energy_meV_per_magnetic_atom": 34}, {"order": "spins opposed in all of the Cr–Cr pairs at 3.95 Å and all at 6.81 Å", "energy_meV_per_magnetic_atom": 41}]}, "structure": {"cell": {"a": 7.904, "b": 8.06, "c": 10.971}, "sites": [["In", "4a", 0, 0, 0], ["In", "4e", 0, 0.25, 0.6344], ["Cr", "4c", 0.25, 0.25, 0.25], ["Se", "8h", 0, 0.0362, 0.2476], ["Se", "8i", 0.2362, 0.25, 0.0141]], "relaxed_in": "r²SCAN+rVV10", "starting_structure": "a calculated one from the Alexandria database"}, "ground_state": {"method": "r²SCAN+rVV10", "program": "dft", "energy_above_hull_meV_per_atom": 37}, "notes_on_the_results": {"notes": ["By their coarse meshes of k-points, the list's energies can be several meV off.", "This is the lowest state found from eight collinear starts. The list's distances and energies, per Cr, are from rougher runs with fewer k-points, on the structure relaxed from parallel spins. With the two compared states relaxed and with the full k-points, the best other state lies 13.6 meV per Cr higher. The list leaves out further states, from +42 up.", "The best other state, which lay at +20 meV per Cr in the rougher runs, has relaxed into a structure that differs from the ground state's by a strain of up to 1.6% and shifts of up to 0.04 Å. A start with parallel spins that is relaxed from there reaches no clearly lower form."]}}